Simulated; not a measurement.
{"series": "H replaced by I, on 4H-SiC(000-1), with one H on each top C atom", "what_changes": "the coverage", "about": "These values are gathered from the members' own records, and the series may have further members that aren't given here. A pair of members is compared in the methods that have both. The methods disagree on it if two put it in opposite orders, each by more than any stated margin, and it's otherwise too close to tell if one is within that margin. Signs are counted likewise. A percentage is null where the mean size is within the margin. Agreement between methods doesn't show that they're right.", "quantities": [{"quantity": "the mean energy of H(surface) + HI(g) → I(surface) + H₂(g), in eV", "methods_and_checks": ["r²SCAN+rVV10, on the lowest structures that a search on learned potentials and DFT's relaxations found. A mean or a change counts from the starting surface. RPBE, rev-vdW-DF2 and HSE06 are single points on the r²SCAN+rVV10 structures and lattice, and of those only rev-vdW-DF2 has dispersion. The cell keeps the untreated lattice, so a modified layer can be strained. Energies have no zero-point, thermal or spin–orbit terms, and none is a barrier. Against measurements, r²SCAN+rVV10 overbound atoms on metals by a mean 12% of their bonds (28% for halogens), where RPBE erred by 5%, and its shifts of levels were off by 38%. Both missed our marks. No binding energy was checked on a semiconductor."], "members": [{"member": "1.0 per nm², or 1/12 for each (1×1) cell of the unreconstructed face", "note": "The added atoms lie on the surface, and break none of its back bonds.", "r²SCAN+rVV10": 0.25, "RPBE": 0.68, "rev-vdW-DF2": 0.19, "HSE06": 0.6}, {"member": "3.1 per nm², or 1/4 for each (1×1) cell of the unreconstructed face", "note": "The added atoms lie on the surface, and break none of its back bonds.", "r²SCAN+rVV10": 0.27, "RPBE": 0.73, "rev-vdW-DF2": 0.2, "HSE06": 0.64}, {"member": "6.1 per nm², or 1/2 for each (1×1) cell of the unreconstructed face", "note": "The added atoms lie on the surface, and break none of its back bonds.", "r²SCAN+rVV10": 0.77, "RPBE": 1.27, "rev-vdW-DF2": 0.67, "HSE06": 1.14}, {"member": "9.2 per nm², or 3/4 for each (1×1) cell of the unreconstructed face", "note": "The added atoms lie on the surface, and break none of its back bonds. Its own record lists a doubt.", "r²SCAN+rVV10": 1.69, "RPBE": 2.21, "rev-vdW-DF2": 1.54, "HSE06": 2.05}, {"member": "12.2 per nm², or 1 for each (1×1) cell of the unreconstructed face", "note": "Back bonds broken in the cell, besides those of the atoms that were exchanged: 24. Added atoms that lie beneath a neighbour: 1. Atoms other than H, N, O, S and halogens that lie over 1.2 Å from the starting places that they best match: 7 C (up to 4.6 Å; 6 lifted by over 1.5 Å, and at most 3.3) and 5 Si (up to 5.7 Å; 3 lifted by over 1.5 Å, and at most 5.4). With so many moved, another matching of the atoms could give far fewer broken and new bonds. New bonds among the surface's own atoms: 2 Si–Si, 7 C–C and 3 C–Si.", "r²SCAN+rVV10": 1.74, "RPBE": 1.84, "rev-vdW-DF2": 1.58, "HSE06": 2.06}], "agreement": {"margin": 0.03, "all methods": {"on_each_member's_sign": {"agree": 5, "disagree": 0}, "on_each_pair's_order": {"agree": 8, "disagree": 1, "too_close_to_tell": 1}}, "RPBE against r²SCAN+rVV10": {"on_each_member's_sign": {"agree": 5, "disagree": 0}, "on_each_pair's_order": {"agree": 8, "disagree": 1, "too_close_to_tell": 1}, "mean_difference": 0.402, "mean_absolute_difference_as_percent_of_the_mean_size": 42.6, "mean_absolute_difference_in_changes_between_members_as_percent_of_their_mean_size": 20.7}, "rev-vdW-DF2 against r²SCAN+rVV10": {"on_each_member's_sign": {"agree": 5, "disagree": 0}, "on_each_pair's_order": {"agree": 9, "disagree": 0, "too_close_to_tell": 1}, "mean_difference": -0.108, "mean_absolute_difference_as_percent_of_the_mean_size": 11.4, "mean_absolute_difference_in_changes_between_members_as_percent_of_their_mean_size": 6.4}, "HSE06 against r²SCAN+rVV10": {"on_each_member's_sign": {"agree": 5, "disagree": 0}, "on_each_pair's_order": {"agree": 8, "disagree": 0, "too_close_to_tell": 2}, "mean_difference": 0.354, "mean_absolute_difference_as_percent_of_the_mean_size": 37.5, "mean_absolute_difference_in_changes_between_members_as_percent_of_their_mean_size": 2.7}}}, {"quantity": "the rise of the vacuum level over the slab's inside, in eV", "methods_and_checks": [{"for": ["1.0 per nm², or 1/12 for each (1×1) cell of the unreconstructed face", "3.1 per nm², or 1/4 for each (1×1) cell of the unreconstructed face", "6.1 per nm², or 1/2 for each (1×1) cell of the unreconstructed face", "9.2 per nm², or 3/4 for each (1×1) cell of the unreconstructed face"], "about": "r²SCAN+rVV10, on the lowest structures that a search on learned potentials and DFT's relaxations found. A mean or a change counts from the starting surface. RPBE, rev-vdW-DF2 and HSE06 are single points on the r²SCAN+rVV10 structures and lattice, and of those only rev-vdW-DF2 has dispersion. The cell keeps the untreated lattice, so a modified layer can be strained. Energies have no zero-point, thermal or spin–orbit terms, and none is a barrier. Against measurements, r²SCAN+rVV10 overbound atoms on metals by a mean 12% of their bonds (28% for halogens), where RPBE erred by 5%, and its shifts of levels were off by 38%. Both missed our marks. No binding energy was checked on a semiconductor."}, {"for": ["12.2 per nm², or 1 for each (1×1) cell of the unreconstructed face"], "about": "r²SCAN+rVV10, on the lowest structures that a search on learned potentials and DFT's relaxations found. A mean or a change counts from the starting surface. RPBE, rev-vdW-DF2 and HSE06 are single points on the r²SCAN+rVV10 structures and lattice, and of those only rev-vdW-DF2 has dispersion. The cell keeps the untreated lattice, so a modified layer can be strained. Energies have no zero-point, thermal or spin–orbit terms, and none is a barrier. Against measurements, r²SCAN+rVV10 overbound atoms on metals by a mean 12% of their bonds (28% for halogens), where RPBE erred by 5%, and its shifts of levels were off by 38%. Both missed our marks. No binding energy was checked on a semiconductor. A rebuilt layer's shift of levels depends on the structure that its search ended in, which all the methods share. In 76 such layers a second search moved it by a mean 22% (0.24 eV) in r²SCAN+rVV10, and by up to 2 eV, with a change of sign. It moved 78 plain overlayers' shifts by a mean 4%, and seven of those by 0.05 to 0.5 eV."}], "members": [{"member": "1.0 per nm², or 1/12 for each (1×1) cell of the unreconstructed face", "r²SCAN+rVV10": 0.48, "RPBE": 0.46, "rev-vdW-DF2": 0.44, "HSE06": 0.47}, {"member": "3.1 per nm², or 1/4 for each (1×1) cell of the unreconstructed face", "r²SCAN+rVV10": 1.08, "RPBE": 1.02, "rev-vdW-DF2": 0.98, "HSE06": 1.06}, {"member": "6.1 per nm², or 1/2 for each (1×1) cell of the unreconstructed face", "r²SCAN+rVV10": 1.33, "RPBE": 1.22, "rev-vdW-DF2": 1.18, "HSE06": 1.29}, {"member": "9.2 per nm², or 3/4 for each (1×1) cell of the unreconstructed face", "note": "Its own record lists a doubt.", "r²SCAN+rVV10": 1.25, "RPBE": 1.1, "rev-vdW-DF2": 1.11, "HSE06": 1.18}, {"member": "12.2 per nm², or 1 for each (1×1) cell of the unreconstructed face", "r²SCAN+rVV10": 1.95, "RPBE": 1.83, "rev-vdW-DF2": 1.78, "HSE06": 1.94}], "agreement": {"margin": 0.03, "all methods": {"on_each_member's_sign": {"agree": 5, "disagree": 0}, "on_each_pair's_order": {"agree": 10, "disagree": 0}}, "RPBE against r²SCAN+rVV10": {"on_each_member's_sign": {"agree": 5, "disagree": 0}, "on_each_pair's_order": {"agree": 10, "disagree": 0}, "mean_difference": -0.092, "mean_absolute_difference_as_percent_of_the_mean_size": 7.6, "mean_absolute_difference_in_changes_between_members_as_percent_of_their_mean_size": 10.0}, "rev-vdW-DF2 against r²SCAN+rVV10": {"on_each_member's_sign": {"agree": 5, "disagree": 0}, "on_each_pair's_order": {"agree": 10, "disagree": 0}, "mean_difference": -0.12, "mean_absolute_difference_as_percent_of_the_mean_size": 9.9, "mean_absolute_difference_in_changes_between_members_as_percent_of_their_mean_size": 9.7}, "HSE06 against r²SCAN+rVV10": {"on_each_member's_sign": {"agree": 5, "disagree": 0}, "on_each_pair's_order": {"agree": 10, "disagree": 0}, "mean_difference": -0.03, "mean_absolute_difference_as_percent_of_the_mean_size": 2.5, "mean_absolute_difference_in_changes_between_members_as_percent_of_their_mean_size": 4.7}}}, {"quantity": "the energy to take off SiI₄(g), in eV", "methods_and_checks": ["r²SCAN+rVV10. Each value is one local removal from the lowest structure that a search found, with ligands from within 5 Å. What stays behind was only relaxed, so a value is an upper bound, and can jump by several eV between members with the atom that was within reach and how well its hole heals. All the methods share those structures, so their agreement doesn't make such a jump a trend in etching. None has been checked against a measurement. RPBE, rev-vdW-DF2 and HSE06 are single points on the r²SCAN+rVV10 structures and lattice, and of those only rev-vdW-DF2 has dispersion. The cell keeps the untreated lattice, so a modified layer can be strained. Energies have no zero-point, thermal or spin–orbit terms, and none is a barrier."], "members": [{"member": "6.1 per nm², or 1/2 for each (1×1) cell of the unreconstructed face", "note": "Bonds cut: 4 C–Si and 4 C–I. It had none of its 4 ligands, and took 4 from other atoms.", "r²SCAN+rVV10": 4.33, "RPBE": 0.95, "rev-vdW-DF2": 4.16, "HSE06": 3.25}, {"member": "9.2 per nm², or 3/4 for each (1×1) cell of the unreconstructed face", "note": "Bonds cut: 4 C–I and 4 C–Si. It had none of its 4 ligands, and took 4 from other atoms. Its own record lists a doubt.", "r²SCAN+rVV10": -2.88, "RPBE": -6.59, "rev-vdW-DF2": -2.7, "HSE06": -3.95}, {"member": "12.2 per nm², or 1 for each (1×1) cell of the unreconstructed face", "note": "Bonds cut: 1 C–Si and 3 Si–I. It had 3 of its 4 ligands, but by the net change it left 1 of those behind, and took 2 from other atoms.", "r²SCAN+rVV10": 0.75, "RPBE": -1.35, "rev-vdW-DF2": 0.67, "HSE06": -0.49}], "agreement": {"margin": 0.03, "all methods": {"on_each_member's_sign": {"agree": 2, "disagree": 1}, "on_each_pair's_order": {"agree": 3, "disagree": 0}}, "RPBE against r²SCAN+rVV10": {"on_each_member's_sign": {"agree": 2, "disagree": 1}, "on_each_pair's_order": {"agree": 3, "disagree": 0}, "mean_difference": -3.06, "mean_absolute_difference_as_percent_of_the_mean_size": 115.5, "mean_absolute_difference_in_changes_between_members_as_percent_of_their_mean_size": 22.3}, "rev-vdW-DF2 against r²SCAN+rVV10": {"on_each_member's_sign": {"agree": 3, "disagree": 0}, "on_each_pair's_order": {"agree": 3, "disagree": 0}, "mean_difference": -0.0233, "mean_absolute_difference_as_percent_of_the_mean_size": 5.4, "mean_absolute_difference_in_changes_between_members_as_percent_of_their_mean_size": 4.9}, "HSE06 against r²SCAN+rVV10": {"on_each_member's_sign": {"agree": 2, "disagree": 1}, "on_each_pair's_order": {"agree": 3, "disagree": 0}, "mean_difference": -1.13, "mean_absolute_difference_as_percent_of_the_mean_size": 42.6, "mean_absolute_difference_in_changes_between_members_as_percent_of_their_mean_size": 2.4}}}, {"quantity": "the energy to take off CI₄(g), in eV", "methods_and_checks": ["r²SCAN+rVV10. Each value is one local removal from the lowest structure that a search found, with ligands from within 5 Å. What stays behind was only relaxed, so a value is an upper bound, and can jump by several eV between members with the atom that was within reach and how well its hole heals. All the methods share those structures, so their agreement doesn't make such a jump a trend in etching. None has been checked against a measurement. RPBE, rev-vdW-DF2 and HSE06 are single points on the r²SCAN+rVV10 structures and lattice, and of those only rev-vdW-DF2 has dispersion. The cell keeps the untreated lattice, so a modified layer can be strained. Energies have no zero-point, thermal or spin–orbit terms, and none is a barrier."], "members": [{"member": "9.2 per nm², or 3/4 for each (1×1) cell of the unreconstructed face", "note": "Bonds cut: 3 C–I and 3 C–Si. It had 1 of its 4 ligands, and took 3 from other atoms. Its own record lists a doubt.", "r²SCAN+rVV10": 0.37, "RPBE": -3.11, "rev-vdW-DF2": 0.41, "HSE06": -0.55}, {"member": "12.2 per nm², or 1 for each (1×1) cell of the unreconstructed face", "note": "Bonds cut: 1 C–Si, 1 C–C and 4 Si–I. It had none of its 4 ligands, and took 4 from other atoms.", "r²SCAN+rVV10": 6.62, "RPBE": 4.16, "rev-vdW-DF2": 5.93, "HSE06": 5.37}], "agreement": {"margin": 0.03, "all methods": {"on_each_member's_sign": {"agree": 1, "disagree": 1}, "on_each_pair's_order": {"agree": 1, "disagree": 0}}, "RPBE against r²SCAN+rVV10": {"on_each_member's_sign": {"agree": 1, "disagree": 1}, "on_each_pair's_order": {"agree": 1, "disagree": 0}, "mean_difference": -2.97, "mean_absolute_difference_as_percent_of_the_mean_size": 85.0, "mean_absolute_difference_in_changes_between_members_as_percent_of_their_mean_size": 16.3}, "rev-vdW-DF2 against r²SCAN+rVV10": {"on_each_member's_sign": {"agree": 2, "disagree": 0}, "on_each_pair's_order": {"agree": 1, "disagree": 0}, "mean_difference": -0.325, "mean_absolute_difference_as_percent_of_the_mean_size": 10.4, "mean_absolute_difference_in_changes_between_members_as_percent_of_their_mean_size": 11.7}, "HSE06 against r²SCAN+rVV10": {"on_each_member's_sign": {"agree": 1, "disagree": 1}, "on_each_pair's_order": {"agree": 1, "disagree": 0}, "mean_difference": -1.08, "mean_absolute_difference_as_percent_of_the_mean_size": 31.0, "mean_absolute_difference_in_changes_between_members_as_percent_of_their_mean_size": 5.3}}}]}